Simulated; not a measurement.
{"formula": "Zr5Sb3As", "space_group": "P6_3/mcm", "property": "Raman spectrum", "method": {"name": "harmonic modes at Γ, from force constants by perturbation theory in r²SCAN", "program": "The DFT code, with our own scripts for the modes and their symmetries", "known_error": "In our tests on 8 metals, half of 23 measured Raman lines were met within 2.1%, but three were 13 to 15% off."}, "notes": ["The lines' areas aren't calculated.", "The k-points can move a metal's low modes far: in our tests a denser mesh raised one by half in one metal, and made a large imaginary one real in another.", "The values leave out spin–orbit coupling."], "caution": "Some of these results are doubtful; see the notes after them.", "structure": {"cell": {"a": 8.629, "c": 5.95}, "sites": [["Zr", "4d", "1/3", "2/3", 0], ["Zr", "6g", 0.2625, 0, 0.25], ["Sb", "6g", 0.6043, 0, 0.25], ["As", "2b", 0, 0, 0]], "relaxed_in": "r²SCAN", "starting_structure": "a calculated one from the Materials Project"}, "values": {"lines_allowed_by_symmetry": 10, "strongest_line_cm-1": null, "strongest_line_percent_of_area": null, "strongest_line_efficiency_1e-9_per_cm_per_sr": null, "total_efficiency_1e-9_per_cm_per_sr": null, "lines": [{"frequency_cm-1": 104, "symmetry": "E1g", "kinetic_energy_and_motion": "Sb 62%, Zr 38%"}, {"frequency_cm-1": 106, "symmetry": "E2g", "kinetic_energy_and_motion": "Zr 53%, Sb 47%"}, {"frequency_cm-1": 131, "symmetry": "E2g", "kinetic_energy_and_motion": "Sb 58%, Zr 42%"}, {"frequency_cm-1": 133, "symmetry": "E1g", "kinetic_energy_and_motion": "Zr 85%"}, {"frequency_cm-1": 138, "symmetry": "A1g", "kinetic_energy_and_motion": "Sb 76%, Zr 24%"}, {"frequency_cm-1": 158, "symmetry": "E2g", "kinetic_energy_and_motion": "Zr 82%, Sb 18%"}, {"frequency_cm-1": 172, "symmetry": "E2g", "kinetic_energy_and_motion": "Zr 59%, Sb 41%"}, {"frequency_cm-1": 184, "symmetry": "E1g", "kinetic_energy_and_motion": "Zr 77%, Sb 23%"}, {"frequency_cm-1": 198, "symmetry": "E2g", "kinetic_energy_and_motion": "Zr 63%, Sb 37%"}, {"frequency_cm-1": 212, "symmetry": "A1g", "kinetic_energy_and_motion": "Zr 76%, Sb 24%"}], "optical_modes_by_where_symmetry_allows_them": {"Raman": "2A1g + 3E1g + 5E2g", "infrared": "3A2u + 5E1u", "neither Raman nor infrared": "3A2g + B1g + 4B1u + 2B2g + 2B2u + 4E2u"}}, "ground_state": {"method": "r²SCAN", "program": "dft", "energy_above_hull_meV_per_atom": 23, "magnetic_order": "none"}, "notes_on_the_results": {"notes": ["In r²SCAN the crystal has no gap, so any laser would be in resonance.", "A separate calculation of its harmonic spectrum, by frozen waves, found no imaginary mode at its own wavevectors."]}, "run_times": {"this_property": ["r²SCAN DFPT Γ-point phonons with their ground state (18 atoms, 324 k-points): 47 min on 16 vCPUs (AMD EPYC)."]}}